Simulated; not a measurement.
{"formula": "As2S3", "space_group": "C2/m", "property": "relaxed structure and formation energy", "method": {"name": "r²SCAN+rVV10", "program": "dft", "known_error": "On crystals of molecules or chains in our tests, it missed measured formation enthalpies by 0.07 eV per atom and volumes by 3% on average. Its competing phases and elements may have used one too. Put on one zero, their energies agreed within 0.13 meV per atom in nine of ten, but about one magnetic run in fifty ended in another state."}, "notes": ["The hull is built from a list of measured and predicted phases of these elements, in the same method. Most of those were relaxed by a learned potential and then loosely by DFT, which in a few left the potential's cell as it was.", "A label such as As1 counts that element's sites, in the structure's order.", "The formation energy is relative to grey As and orthorhombic S₈."], "caution": "Some of these results are doubtful; see the notes after them.", "values": {"formation_energy_eV_per_atom": -0.111, "energy_above_hull_meV_per_atom": 61, "cohesive_energy_eV_per_atom": 3.18, "band_gap_eV": 0.96, "gap_is_direct": false, "least_direct_gap_eV": 1.1, "density_g_per_cm3": 3.75, "volume_Å3_per_atom": 21.81, "magnetic_order": "none", "dimensions_of_bonding": 1, "is_polar": false, "nearest_neighbours_Å": {"As–S": 2.28}, "neighbours": {"As1": "3 S (1 at 2.28 and 2 at 2.37 Å) [AsS₃ trigonal pyramid]", "As2": "5 S (1 at 2.33, 2 at 2.52 and 2 at 2.61 Å) [AsS₅ square pyramid]", "S1": "3 As (1 at 2.33 and 2 at 2.52 Å)", "S2": "3 As (1 at 2.28 and 2 at 2.61 Å)", "S3": "2 As at 2.37 Å (97° apart)"}, "lowest_mixture_of_other_formulas": [{"formula": "As4S5", "space_group": "P2_1/m", "share_of_atoms": 0.6, "formation_energy_eV_per_atom": -0.159, "structure_is_from": "the Materials Project"}, {"formula": "AsS2", "space_group": "P2_1", "share_of_atoms": 0.4, "formation_energy_eV_per_atom": -0.125, "structure_is_from": "the Materials Project"}], "energy_above_that_mixture_meV_per_atom": 35}, "measured": ["Measured on As2S3 (phase not stated): band gap 2.44 eV.", "Measured on As2S3 (monoclinic, P21/c): band gap 2.5 eV.", "Measured on As2S3 (phase not stated): cohesive energy 3.32 eV per atom (heats of formation).", "Measured on As2S3 (orpiment, P21/c): density 3.49 g/cm³ (from X-ray cell).", "Measured on As2S3 (auripigment (orpiment), P21/c): density 3.49 g/cm³.", "Measured on As2S3 (monoclinic, P21/c): density 3.43 g/cm³.", "Measured on As2S3 (P21/c): formation enthalpy -92 kJ/mol (with the value derived for the crystal, at 298 K, by fluorine combustion calorimetry).", "Measured on As2S3 (orpiment, P21/c): formation enthalpy -91.6 kJ/mol (298.15 K).", "Measured on As2S3 (amorphous): optical gap 2.32 eV (298 K, Tauc gap).", "Measured on As2S3 (phase not stated): smallest direct gap 2.9 eV (single crystal, 10 K, strong direct-transition edge, optical absorption).", "Measured on As2S3 (phase not stated): smallest direct gap 2.9 eV (single crystal, optical absorption and reflectivity).", "Measured on As2S3 (P21/c): volume 23.38 Å³/atom (diffraction).", "Measured on As2S3 (P21/c): volume 23.14 Å³/atom (diffraction)."], "structure": {"cell": {"a": 13.394, "b": 3.557, "c": 9.2, "beta": 95.42}, "sites": [["As", "4i", 0.1124, 0, 0.4292], ["As", "4i", 0.2965, 0, 0.8665], ["S", "4i", 0.139, 0, 0.9547], ["S", "4i", 0.2621, 0, 0.3308], ["S", "4i", 0.468, 0, 0.7059]], "relaxed_in": "r²SCAN+rVV10", "before_relaxation": {"source": "a calculated one from the Open Quantum Materials Database", "space_group": "C2/m", "cell": {"a": 13.979, "b": 3.595, "c": 9.276, "beta": 94.4}, "sites": [["As", "4i", 0.1239, 0, 0.4347], ["As", "4i", 0.2934, 0, 0.8639], ["S", "4i", 0.1411, 0, 0.9683], ["S", "4i", 0.2686, 0, 0.3327], ["S", "4i", 0.4522, 0, 0.7028]]}}, "notes_on_the_results": {"notes": ["DFT reaches this structure both by itself and after a learned potential has taken the relaxation's first steps. No distortion of lower symmetry was looked for, except any that an order of spins or orbitals brings, so the crystal may be unstable against one.", "Through its 3 S, As1 shares corners with 4 As (As–S–As 93 to 97°). Through its 5 S, As2 shares edges with 4 As, and corners with 2 As (As–S–As 93°).", "The strongest bonds, judged by their lengths, form chains, and the shortest contact between those is As–S at 3.19 Å.", "The crystal lies 61 meV per atom above another structure of this formula, a measured one (COD 9008211) in space group P2_1/c, whose strongest bonds, judged by their lengths, form layers. That structure has a formation energy of −0.172 eV per atom and 23.6 Å³ per atom, and is listed with 20 atoms in its primitive cell. On its own mesh of k-points, that structure's gap is 2.1 eV in r²SCAN+rVV10.", "No moments survive from a start with parallel spins.", "The band gap is indirect, from a point near k = (0, 0.22, 0.5) to a point near k = (0.12, 0, 0.37). The least direct gap lies at a point near k = (0.14, 0, 0.3). Here k is in the reciprocal axes of the conventional cell.", "At its size, the gap in r²SCAN+rVV10 is typically 20 to 40% too narrow, by our tests, and can be under half the real one."]}, "run_times": {"relaxation_and_ground_state": ["The learned potential PET-MAD, first guess at the structure, which DFT may not use (10 atoms): 25 s on 4 vCPUs (AMD EPYC).", "r²SCAN+rVV10 single point, 2 runs (10 atoms, spin-polarised): 15 s (60 k-points) and 15 s (40 k-points) on 4 vCPUs (AMD EPYC).", "r²SCAN+rVV10 relaxation, 3 runs (10 atoms): from 12 s (180 k-points, 6 steps) to 20 s (80 k-points, 14 steps) on 16 vCPUs (AMD EPYC), summing to 45 s.", "r²SCAN+rVV10 relaxation, 2 runs (10 atoms, 36 k-points): 13 s (6 steps) and 18 s (10 steps) on 4 vCPUs (AMD EPYC).", "r²SCAN+rVV10 single point with band energies, 3 runs (10 atoms, 108 k-points): from 5 s (bands at 30 k-points) to 12 s (bands at 184 k-points) on 16 vCPUs (AMD EPYC), summing to 25 s.", "Together these used 24 vCPU-minutes."]}}